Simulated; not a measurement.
{"formula": "SrCaGa2Si2", "space_group": "P6_3/mmc", "property": "electric field gradients and quadrupole couplings", "method": {"name": "r²SCAN", "program": "dft", "known_error": "In our tests on 74 crystals, 83 quadrupole couplings of various elements lay typically 10% from the measured ones, and within 25% four times in five, though small ones can be far off."}, "notes": ["The gradients are for atoms at rest. Vzz is the tensor's principal value of largest size. A coupling is the size of eQVzz/h, for the isotope's tabulated quadrupole moment Q (Stone, IAEA, INDC(NDS)-0833, 2021)."], "caution": "Some of these results are doubtful; see the notes after them.", "structure": {"cell": {"a": 4.15, "c": 18.243}, "sites": [["Sr", "2a", 0, 0, 0], ["Ca", "2b", 0, 0, 0.25], ["Ga", "4f", "1/3", "2/3", 0.1468], ["Si", "4f", "1/3", "2/3", 0.6207]], "relaxed_in": "r²SCAN", "starting_structure": "a calculated one from the Open Quantum Materials Database"}, "values": {"sites": {"Sr": {"Vzz_1e21_V_per_m2": 1.09, "asymmetry": 0.0, "isotope": "87Sr", "quadrupole_coupling_size_MHz": 8.04, "highest_NQR_line_MHz": 1.34}, "Ca": {"Vzz_1e21_V_per_m2": 1.24, "asymmetry": 0.0, "isotope": "43Ca", "quadrupole_coupling_size_MHz": 1.23, "highest_NQR_line_MHz": 0.263}, "Ga": {"Vzz_1e21_V_per_m2": 3.57, "asymmetry": 0.0, "Vzz_axis": "along c", "isotope": "69Ga", "quadrupole_coupling_size_MHz": 14.8, "highest_NQR_line_MHz": 7.39}, "Si": {"Vzz_1e21_V_per_m2": -1.39, "asymmetry": 0.0}}}, "ground_state": {"method": "r²SCAN", "program": "dft", "energy_above_hull_meV_per_atom": 0, "magnetic_order": "none"}, "notes_on_the_results": {"notes": ["By Löwdin's projections, Ga's p orbital along the axis of Vzz holds 0.83 electrons, and the two across it 0.76 each on average. These counts move charge from anions to cations, so they compare only between sites with like neighbours, and to about 0.03 electron. In our tests an imbalance of under 0.2 electron followed the gradient poorly.", "At Sr, Ca and Si, a coarser mesh of k-points may change the gradient by up to a quarter, or by 0.04 × 10²¹ V/m² where it is small."]}, "run_times": {"this_property": ["r²SCAN single point with electric field gradients (12 atoms, 900 k-points): 8 s on 16 vCPUs (AMD EPYC).", "r²SCAN single point with electric field gradients (12 atoms, 432 k-points): 19 s on 4 vCPUs (AMD EPYC).", "r²SCAN single point (12 atoms, 432 k-points): 19 s on 4 vCPUs (AMD EPYC).", "Together these used 4.7 vCPU-minutes."]}}